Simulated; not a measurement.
{"formula": "C10H6F2N4", "space_group": "P-1", "property": "electric field gradients and quadrupole couplings", "method": {"name": "r²SCAN+rVV10", "program": "dft", "known_error": "In our tests on 74 crystals, 83 quadrupole couplings of various elements lay typically 10% from the measured ones, and within 25% four times in five, though small ones can be far off."}, "notes": ["The gradients are for atoms at rest. Vzz is the tensor's principal value of largest size. A coupling is the size of eQVzz/h, for the isotope's tabulated quadrupole moment Q (Stone, IAEA, INDC(NDS)-0833, 2021). A site's number counts its element's sites in the structure's order.", "Our tests had no ²H, and no ¹⁴N in a molecule. Where water or a CH₃, NH₃ or NH₄ group turns, a measured coupling is an average, and can be far smaller."], "caution": "Some of these results are doubtful; see the notes after them.", "values": {"sites": {"C1": {"Vzz_1e21_V_per_m2": 1.52, "asymmetry": 0.29}, "C2": {"Vzz_1e21_V_per_m2": -1.57, "asymmetry": 0.91}, "C3": {"Vzz_1e21_V_per_m2": 2.96, "asymmetry": 0.36}, "C4": {"Vzz_1e21_V_per_m2": -3.57, "asymmetry": 0.11}, "C5": {"Vzz_1e21_V_per_m2": 1.57, "asymmetry": 0.98}, "C6": {"Vzz_1e21_V_per_m2": 4.43, "asymmetry": 0.32}, "C7": {"Vzz_1e21_V_per_m2": 2.94, "asymmetry": 0.29}, "C8": {"Vzz_1e21_V_per_m2": 1.42, "asymmetry": 0.22}, "C9": {"Vzz_1e21_V_per_m2": 4.42, "asymmetry": 0.32}, "C10": {"Vzz_1e21_V_per_m2": -3.52, "asymmetry": 0.06}, "H1": {"Vzz_1e21_V_per_m2": 2.77, "asymmetry": 0.06, "isotope": "2H", "quadrupole_coupling_size_MHz": 0.191, "highest_NQR_line_MHz": 0.146}, "H2": {"Vzz_1e21_V_per_m2": 2.64, "asymmetry": 0.05, "isotope": "2H", "quadrupole_coupling_size_MHz": 0.182, "highest_NQR_line_MHz": 0.139}, "H3": {"Vzz_1e21_V_per_m2": 3.28, "asymmetry": 0.19, "isotope": "2H", "quadrupole_coupling_size_MHz": 0.226, "highest_NQR_line_MHz": 0.181}, "H4": {"Vzz_1e21_V_per_m2": 2.64, "asymmetry": 0.05, "isotope": "2H", "quadrupole_coupling_size_MHz": 0.183, "highest_NQR_line_MHz": 0.139}, "H5": {"Vzz_1e21_V_per_m2": 3.28, "asymmetry": 0.2, "isotope": "2H", "quadrupole_coupling_size_MHz": 0.227, "highest_NQR_line_MHz": 0.182}, "H6": {"Vzz_1e21_V_per_m2": 2.75, "asymmetry": 0.05, "isotope": "2H", "quadrupole_coupling_size_MHz": 0.19, "highest_NQR_line_MHz": 0.145}, "N1": {"Vzz_1e21_V_per_m2": -8.89, "asymmetry": 0.29, "Vzz_axis": "at 78° to the line to its nearest atom, an H", "isotope": "14N", "quadrupole_coupling_size_MHz": 4.39, "highest_NQR_line_MHz": 3.61}, "N2": {"Vzz_1e21_V_per_m2": -9.0, "asymmetry": 0.28, "Vzz_axis": "at 84° to the line to its nearest atom, an H", "isotope": "14N", "quadrupole_coupling_size_MHz": 4.45, "highest_NQR_line_MHz": 3.64}, "N3": {"Vzz_1e21_V_per_m2": -7.5, "asymmetry": 0.34, "Vzz_axis": "towards a neighbouring C", "isotope": "14N", "quadrupole_coupling_size_MHz": 3.71, "highest_NQR_line_MHz": 3.09}, "N4": {"Vzz_1e21_V_per_m2": -7.28, "asymmetry": 0.41, "Vzz_axis": "towards a neighbouring C", "isotope": "14N", "quadrupole_coupling_size_MHz": 3.6, "highest_NQR_line_MHz": 3.06}, "F1": {"Vzz_1e21_V_per_m2": 28.7, "asymmetry": 0.1}, "F2": {"Vzz_1e21_V_per_m2": 28.7, "asymmetry": 0.12}}}, "structure": {"cell": {"a": 5.022, "b": 8.49, "c": 10.784, "alpha": 77.04, "beta": 84.23, "gamma": 76.84}, "sites": [["C", "2i", 0.02, 0.4936, 0.3134], ["C", "2i", 0.0257, 0.3337, 0.6989], ["C", "2i", 0.1528, 0.9866, 0.7592], ["C", "2i", 0.1575, 0.5973, 0.608], ["C", "2i", 0.1584, 0.7543, 0.2186], ["C", "2i", 0.2446, 0.4073, 0.2484], ["C", "2i", 0.2539, 0.0776, 0.6325], ["C", "2i", 0.38, 0.6638, 0.1559], ["C", "2i", 0.4217, 0.4904, 0.1722], ["C", "2i", 0.4381, 0.2531, 0.9271], ["H", "2i", 0.1299, 0.8649, 0.7517], ["H", "2i", 0.13, 0.0712, 0.5562], ["H", "2i", 0.2169, 0.985, 0.1319], ["H", "2i", 0.3, 0.9705, 0.8317], ["H", "2i", 0.3706, 0.3077, 0.5782], ["H", "2i", 0.4667, 0.022, 0.6115], ["N", "2i", 0.114, 0.9208, 0.2045], ["N", "2i", 0.2398, 0.2482, 0.6388], ["N", "2i", 0.2911, 0.1811, 0.9943], ["N", "2i", 0.3054, 0.6717, 0.5438], ["F", "2i", 0.2847, 0.2423, 0.2682], ["F", "2i", 0.3575, 0.5904, 0.8857]], "relaxed_in": "r²SCAN+rVV10", "starting_structure": "a measured one from the Crystallography Open Database"}, "ground_state": {"method": "r²SCAN+rVV10", "program": "dft", "energy_above_hull_meV_per_atom": 348, "magnetic_order": "none"}, "notes_on_the_results": {"notes": ["By Löwdin's projections, N1's p orbital along the axis of Vzz holds 1.64 electrons, and the two across it 1.22 each on average; N2's p orbital along the axis of Vzz holds 1.64 electrons, and the two across it 1.22 each on average; N3's p orbital along the axis of Vzz holds 1.48 electrons, and the two across it 1.12 each on average. These counts move charge from anions to cations, so they compare only between sites with like neighbours, and to about 0.03 electron. In our tests such counts followed large changes of a gradient, but not always those of about 10%.", "Where the asymmetry is near 1, Vzz's sign and axis say little.", "The remaining notes are on the crystal's structure and ground state.", "Its volume ends 8% smaller than in the measured structure from which it began. The calculation leaves out thermal and zero-point expansion.", "In our tests on crystals of molecules, so narrow a gap in r²SCAN+rVV10 was typically 25 to 40% narrower than HSE06's, which may itself be too narrow."]}, "run_times": {"this_property": ["r²SCAN+rVV10 single point with electric field gradients (44 atoms, 112 k-points): 13 s on 16 vCPUs (AMD EPYC).", "r²SCAN+rVV10 single point (44 atoms, 112 k-points): 23 s on 16 vCPUs (AMD EPYC).", "Together these used 9.6 vCPU-minutes."]}}